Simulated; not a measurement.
{"formula": "Na2NiPuO6", "space_group": "P2_1/c", "property": "refractive index and optical absorption", "method": {"name": "r²SCAN+U by independent particles, moved to HSE06's gap, without excitons, local fields, phonons or spin–orbit coupling", "program": "dft", "known_error": "We have no test on magnets, and in our tests on 54 other crystals with direct gaps over 1.2 eV, it missed the refractive index measured below the gap by 3% on average."}, "notes": ["Spin–orbit coupling, which is left out, splits a partly filled f shell, and may change the gap and this spectrum markedly.", "HSE06 can hold up moments and open a false gap in a compound that is really a metal, as many with one d electron or a mixed valence are.", "The onsets share the error of HSE06's gap. We have no test on such magnets, and in our tests on four magnetic dioxides of actinides HSE06 missed the measured gap by 0.3 eV on average.", "Coordinates of k are in the reciprocal axes of the conventional cell.", "The remaining notes are on the crystal's structure and ground state.", "A partly filled 5f shell has several states in r²SCAN, and a calculation can end in one that is up to 0.1 eV per atom above the lowest, with another gap and another ranking of the magnetic orders.", "r²SCAN puts the filled 5f levels of plutonium too high and the empty ones too low, so the real gap may be much wider than r²SCAN's, as it was by 1.5 to 2 eV in our tests of three dioxides.", "r²SCAN+U can choose the wrong magnetic order, or give one to a crystal that really has none."], "caution": "Some of these results are doubtful; see the notes after them.", "values": {"refractive_index_at_long_wavelengths": 2.82, "electronic_permittivity": 7.97, "refractive_index_at_589_nm": 3.02, "refractive_index_at_589_nm_by_polarisation": {"along b": 2.82, "at 14° from c": 3.11, "at 50° from a": 3.15}, "birefringence_at_long_wavelengths": 0.237, "birefringence_at_589_nm": 0.336, "abbe_number": null, "onset_of_direct_absorption_at_1_per_μm_eV": 1.42, "onset_above_band_gap_eV": 0.09, "onset_of_direct_absorption_at_10_per_μm_eV": 1.8, "direct_absorption_at_589_nm_per_μm": 23, "efficiency_of_an_ideal_solar_cell_0.5_μm_thick_by_direct_absorption_percent": 30.6}, "structure": {"cell": {"a": 5.492, "b": 5.464, "c": 9.415, "beta": 125.82}, "sites": [["Na", "4e", 0.2422, 0.0325, 0.7458], ["Ni", "2a", 0, 0, 0], ["Pu", "2d", 0.5, 0, 0.5], ["O", "4e", 0.1609, 0.2212, 0.4591], ["O", "4e", 0.2571, 0.722, 0.4568], ["O", "4e", 0.3195, 0.0232, 0.2412]], "relaxed_in": "r²SCAN+U (U = 2.4 eV on Ni)", "starting_structure": "a calculated one from the Alexandria database"}, "ground_state": {"method": "r²SCAN+U", "program": "dft", "energy_above_hull_meV_per_atom": 77, "magnetic_order": "ferromagnetic", "kind_of_order_is_decided_in_this_method": false}, "notes_on_the_results": {"notes": ["Every transition is moved up by 0.91 eV, which makes the least direct gap 1.37 eV, as in HSE06. The band gap in HSE06 is 1.33 eV, and without phonons nothing is absorbed between the two.", "The transition across r²SCAN+U's least direct gap, at the zone-boundary point k = (0.5, 0, −1), is forbidden or nearly so: its Kane energy 2|p|²/m is under 0.01 eV. No transition at that point up to 3.0 eV higher has a mean Kane energy of 1 eV.", "The polarisations' onsets lie close together: their spread, from where one reaches 1 per μm to where all do, is 0.02 eV.", "Up to 8 eV, the mean ε₂, smoothed by 0.1 eV, has peaks of 7.0 at 2.0 eV, 8.5 at 3.4 eV, 6.3 at 4.6 eV and 6.8 at 5.5 eV.", "Light of 589 nm lies above the direct gap, so the index there is the real part of a complex one, which we haven't tested and which can change fast with the wavelength. The mean index doesn't rise from 656 nm to 486, where it is 3.58 and 2.86, so it has no Abbe number.", "Sunlight (AM1.5G) offers 35.3 mA/cm² above the band gap of 1.33 eV, of which a film 500 nm thick on a mirror, with no reflection at its front, absorbs 32.3. With only the radiative loss of a perfect absorber with that gap, a film's efficiency would be 30.6%. That is as uncertain as the absorption near the edge.", "The shift exceeds the gap that it corrects, so the strength of the absorption near the edge is uncertain. Where that absorption is strong, the index is uncertain too, even at long wavelengths. In a magnet one shift for all transitions is crude, and those within an ion's own shell, which colour many such crystals, are missing. With Pu, spin–orbit coupling could lower the edge by anything from almost nothing to about 1.2 eV, and no value from this spectrum is corrected for that. If p, d or f levels of Pu form a band edge, spin–orbit coupling mixes them, which can brighten a weak or forbidden transition, though not one that parity forbids. r²SCAN+U misplaces the f levels of Pu, so the transitions from or to them are unreliable.", "The remaining notes are on the crystal's structure and ground state.", "The ground state's moments on plutonium are the spins alone, without the orbital moments that spin–orbit coupling brings. The real moments on plutonium, and their order, may be quite different, or they may vanish.", "The magnetic order is undecided, since the lowest states are too close to rank with confidence.", "The gap depends on the order: in r²SCAN+U and on the same k-points, another state, with opposed spins and no net moment, has a gap that is 0.18 eV wider."]}, "run_times": {"this_property": ["HSE06 single point with band energies, 2 runs (20 atoms, 32 k-points, bands at 3 k-points, spin-polarised): 5.4 to 5.5 min each on 16 vCPUs (Intel Xeon).", "PBEsol+U single point, 6 runs (20 atoms, 12 k-points, spin-polarised): 18 to 24 s each on 4 vCPUs (Intel Xeon), summing to 2.2 min.", "PBEsol+U search for the lowest filling of the orbitals (20 atoms, 12 k-points, spin-polarised, light settings): 51 s on 4 vCPUs (Intel Xeon).", "r²SCAN+U single point with independent-particle optics, 2 runs (20 atoms, 200 k-points, spin-polarised): 76 s (1 k-point for the optics, 57 empty bands) and 18 min (87 empty bands, k·p interpolation between the k-points) on 16 vCPUs.", "Together these used 8.2 vCPU-hours."]}}